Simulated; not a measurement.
{"formula": "Sr2CaLa", "space_group": "P4mm", "property": "plasma frequency and Fermi velocity", "method": {"name": "r²SCAN", "program": "The DFT code and BoltzTraP2 26.3.1", "known_error": "In our tests on 28 metals, its plasma frequencies missed the measured ones by 13% in the median and were mostly too high, most of all in the magnets Fe and FeSn, at 1.7 and 2.6 times the measured."}, "notes": ["BoltzTraP2 interpolated the bands from 972 irreducible k-points. The sums over the Fermi surface are at 300 K, without spin–orbit coupling. The plasma frequency is Drude's, unscreened. All electrons are taken to have one mean free path λ, which isn't calculated. Correlations that make electrons heavier are left out.", "These are the figures of the magnetic order that is given, and can change much with that order.", "The remaining notes are on the crystal's structure and ground state.", "r²SCAN can give a metal moments that are too large, or that the real one lacks, and can choose the wrong order."], "values": {"plasma_frequency_eV": 1.8, "rms_fermi_velocity_1e5_m_per_s": 2.8, "resistivity_times_mean_free_path_1e-16_ohm_m2": 47.7, "lowest_plasma_frequency_eV": 0.5, "highest_plasma_frequency_eV": 2.18, "resistivity_times_mean_free_path_along_best_axis_1e-16_ohm_m2": 32.9, "resistivity_times_mean_free_path_along_worst_axis_1e-16_ohm_m2": 459}, "structure": {"cell": {"a": 3.994, "c": 12.139}, "sites": [["Sr", "1a", 0, 0, 0], ["Sr", "1b", 0.5, 0.5, 0.2769], ["Ca", "1a", 0, 0, 0.5312], ["La", "1b", 0.5, 0.5, 0.7425]], "relaxed_in": "r²SCAN", "starting_structure": "a calculated one from the Alexandria database"}, "ground_state": {"method": "r²SCAN", "program": "dft", "energy_above_hull_meV_per_atom": 80, "magnetic_order": "antiferromagnetic"}, "notes_on_the_results": {"notes": ["The plasma frequency is 2.18 eV in the ab plane and 0.50 along c, with a root mean square of 1.80. On their own k-mesh, these sums have 0.77 states per eV and atom at the Fermi level.", "The resistivity times λ is 32.9 × 10⁻¹⁶ Ω m² in the ab plane and 459 along c, with a harmonic mean of 47.7."]}, "run_times": {"this_property": ["r²SCAN single point with band energies, 9 runs (8 atoms, 512 k-points, spin-polarised): from 58 s (bands at 36 k-points) to 5.0 min (bands at 320 k-points) on 16 vCPUs (Intel Xeon), summing to 21 min.", "BoltzTraP2, band interpolation and Boltzmann transport, 5 runs (8 atoms, 18 bands): from 3 s (36 irreducible k-points) to 15 s (972 irreducible k-points) on 4 vCPUs (AMD EPYC), summing to 33 s.", "Together these used 5.5 vCPU-hours."]}}